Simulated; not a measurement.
{"formula": "Sr2TbAlSe5", "space_group": "Cmc2_1", "property": "point defect", "of": {"defect": "La on Sr's site", "site": ["Sr", "4a", 0, 0.1168, 0]}, "method": {"name": "r²SCAN+rVV10 supercell at one k-point, searched from several starting structures in PBEsol, corrected for its size, and set against HSE06's band edges", "program": "VASP 6.6.1, with our DFT code for the band edges and the permittivity, and pydefect 0.10.1 for the correction"}, "notes": ["Charges from +1 to −1 were calculated, in a supercell of 54 atoms whose images lie 11.0 Å apart. There, at one mean-value k-point, away from Γ, VASP relaxed eleven defect structures with PBEsol, and then, with r²SCAN+rVV10, the best at each charge that the defect held. A relaxation stops, often at its first step in the second functional, once it is predicted to gain under 4 meV more in the first or 8 meV in the second, and that gain is counted. One that runs out of steps may have up to 50 meV left. The size correction (after Kumagai and Oba) uses a static permittivity of 12.5 to 13.1 by axis. Of two sites it is on the one that is lowest at a charge of +1, by 0.00 eV in PBEsol. Its other charges were started only there, and on another site its levels may differ.", "The remaining notes are on the crystal's structure and ground state.", "Tb is calculated as trivalent, with its 4f electrons held in the core, so their moment and levels are left out. Its PAW file is pslibrary's, regenerated with an added f projector that was set by agreement with VASP.", "The gap in r²SCAN+rVV10 is usually too narrow, but the 4f levels that are left out, above all Pr's and Tb's, can really lie inside a wide gap, and make the real one narrower still."], "caution": "Some of these results are doubtful; see the notes after them.", "structure": {"cell": {"a": 4.088, "b": 18.367, "c": 12.823}, "sites": [["Sr", "4a", 0, 0.1168, 0], ["Sr", "4a", 0, 0.1248, 0.3561], ["Tb", "4a", 0, 0.2064, 0.655], ["Al", "4a", 0, 0.4425, 0.2549], ["Se", "4a", 0, 0.0423, 0.6505], ["Se", "4a", 0, 0.2941, 0.0053], ["Se", "4a", 0, 0.3166, 0.3137], ["Se", "4a", 0, 0.356, 0.6761], ["Se", "4a", 0, 0.4975, 0.9148]], "relaxed_in": "r²SCAN+rVV10", "starting_structure": "a calculated one from the Alexandria database"}, "values": {"host_band_gap_eV": 2.46, "stable_charges": [1, 0], "further_charges_may_be_stable": true, "transition_levels": [{"charges": "+1/0", "above_valence_band_eV": 2.42, "below_conduction_band_eV": 0.04, "kind": "shallow donor"}], "formation_energy_with_fermi_level_at_valence_band_top_eV": {"+1": -1.73, "0": 0.7}, "formation_energy_with_fermi_level_in_mid_gap_eV": -0.5, "growth_for_these_energies": {"favours_the_defect": "most", "chemical_potentials_from_elements_at_0_K_eV": {"La": -3.2, "Sr": -2.94}, "in_equilibrium_with": ["the phases into which the crystal would decompose, in its place", "elemental Al", "solid SrSe from the Materials Project", "solid SrAl₂Se₄ from the Materials Project", "solid SrLa₂Se₄ from the Materials Project"]}}, "ground_state": {"method": "r²SCAN+rVV10", "program": "our DFT code", "energy_above_hull_meV_per_atom": 8, "magnetic_order_without_4f_moments": "none"}, "notes_on_the_results": {"notes": ["Aligned by the mean electrostatic potential, HSE06's valence-band top lies 0.30 eV below r²SCAN+rVV10's, and its conduction-band bottom 0.13 eV above r²SCAN+rVV10's, whose gap is 2.03 eV with the supercell's settings. The 4f electrons of Tb are held in the core, so any band edge, level or trapping that they would bring is left out. Unless it is said below, a deep level stays put while those edges move, so its depth changes by that edge's shift.", "The level (+1/0) is shallow: no deeper state of its electron was found by a search that began in PBEsol, and a hydrogen-like model with a calculated band mass of 0.44 free-electron masses binds it by roughly 0.037 eV.", "At a charge of +1, it has 8 Se at 3.00 to 3.49 Å, where Sr had 8 Se at 3.09 to 3.50 Å.", "These energies put the crystal 8 meV per atom above its competing phases of other formulas, which is within the functional's error, so it is taken as level with them, which narrows the chemical potentials' range or fixes them.", "Where La has a partly filled d or f shell, its levels are less sure, since r²SCAN misplaces such a shell. At a charge of −1 the extra electrons spread widely from each of the search's usual starting structures that settled in PBEsol, whose conduction band lies too low. So four distorted starting structures were relaxed again at a k-point where that band lies 0.82 eV higher. None gave a settled structure with those electrons localised in the gap. A DX centre isn't ruled out.", "With the Fermi level less than 1.73 eV above the valence-band top its energy is below zero, so it would form until it had pushed the Fermi level back.", "Only the nearest neighbours are listed, so longer bonds may be left out. HSE06 often makes so wide a gap too narrow, by a few tenths of an eV or, in the widest, by over 2 eV, so levels may lie further from one edge or both than is given, and one just inside the true gap may be missed. The edges' error also passes into the formation energies of charged states, and of those with a shallow or localised carrier."], "on_the_method": {"known_error": "Twenty donors' levels were 0.15 eV from measured ones on average, but the seven deeper than 0.1 eV were 0.4 off and the worst 1.4; formation energies were 0.5 eV off for Schottky and Frenkel pairs, nearly all in halides, and a like calculation of neutral oxygen vacancies was 0.8 eV off."}}, "run_times": {"this_property": ["Our DFT code, r²SCAN single point, 2 runs (18 atoms): 32 s (20 k-points) and 84 s (80 k-points) on 4 vCPUs (Intel Xeon).", "Our DFT code, r²SCAN single point with band energies (18 atoms, 20 k-points, bands at 48 k-points): 29 s on 16 vCPUs (Intel Xeon).", "Our DFT code, r²SCAN single point with band energies, 2 runs (18 atoms): 26 s (20 k-points, bands at 9 k-points) and 61 s (81 k-points, bands at 4 k-points) on 4 vCPUs (Intel Xeon).", "Our DFT code, HSE06 single point (18 atoms, 20 k-points): 3.3 min on 16 vCPUs (Intel Xeon).", "Our DFT code, r²SCAN DFPT Γ-point phonons, permittivity and Born charges with their ground state (18 atoms, 40 k-points, 384-point k-mesh for the field's response in a reduced basis): 40 min on 16 vCPUs (Intel Xeon).", "pydefect, finite-size charge corrections, 11 runs: 2 to 4 s each on 4 vCPUs (AMD EPYC), summing to 33 s.", "Its runs, timed or not, include those on the perfect crystal, and any on an element, but not those behind its hull of competing phases."]}}